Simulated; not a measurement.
{"formula": "K2Li2PuSe4", "space_group": "C2/m", "property": "relaxed structure and formation energy", "method": {"name": "r²SCAN+rVV10", "program": "dft", "known_error": "On compounds of Pa to Cm in our tests, with or without rVV10, it missed over 50 measured formation enthalpies by 0.07 to 0.08 eV per atom and 147 volumes by 2.2% on average."}, "notes": ["A learned potential took the relaxation's first steps, and DFT finished it. No distortion of lower symmetry was looked for, except any that an order of spins or orbitals brings, so the crystal may be unstable against one.", "In our tests the cohesive energies of Th to Cm missed by up to 1 eV per atom.", "The density takes Pu's mass number as 244.", "A label such as Se1 counts that element's sites, in the structure's order.", "The formation energy is relative to bcc K, bcc Li, distorted δ-Pu (not its usual form, antiferromagnetic in r²SCAN+rVV10, unlike the real metal) and trigonal Se.", "A partly filled 5f shell has several states in r²SCAN, and a calculation can end in one that is up to 0.1 eV per atom above the lowest, with another gap and another ranking of the magnetic orders.", "The moments on plutonium are the spins alone, without the orbital moment, which opposes the spin and is usually as large or larger. The real moments on plutonium, and their order, may be quite different, or they may vanish. With five 5f electrons plutonium's real moment is about 1 μB at most, and with six it is zero, so a larger spin here doesn't mean a larger real moment.", "Plutonium has no stable isotope, so this crystal is radioactive.", "r²SCAN+rVV10 can choose the wrong magnetic order, or give one to a crystal that really has none."], "structure": {"cell": {"a": 15.225, "b": 4.224, "c": 7.664, "beta": 110.31}, "sites": [["K", "4i", 0.1374, 0, 0.5627], ["Li", "4i", 0.3179, 0, 0.0113], ["Pu", "2a", 0, 0, 0], ["Se", "4i", 0.1966, 0, 0.178], ["Se", "4i", 0.4844, 0, 0.2371]], "relaxed_in": "r²SCAN+rVV10", "before_relaxation": {"source": "a calculated one from the Alexandria database", "space_group": "C2/m", "cell": {"a": 15.359, "b": 4.271, "c": 7.779, "beta": 110}, "sites": [["K", "4i", 0.1383, 0, 0.563], ["Li", "4i", 0.3176, 0, 0.0082], ["Pu", "2a", 0, 0, 0], ["Se", "4i", 0.196, 0, 0.1758], ["Se", "4i", 0.4843, 0, 0.2319]]}}, "values": {"formation_energy_eV_per_atom": -1.55, "cohesive_energy_eV_per_atom": 3.73, "band_gap_eV": 0.59, "gap_is_direct": false, "least_direct_gap_eV": 0.8, "density_g_per_cm3": 4.68, "volume_Å3_per_atom": 25.68, "magnetic_order": "antiferromagnetic", "kind_of_order_is_decided_in_this_method": true, "net_moment_μB_per_formula_unit": 0.0, "dimensions_of_bonding": 3, "is_polar": false, "nearest_neighbours_Å": {"Li–Se": 2.52, "Pu–Se": 2.83, "K–Se": 3.36}, "neighbours": {"K": "7 Se at 3.36 to 3.50 Å", "Li": "4 Se (1 at 2.52, 2 at 2.53 and 1 at 2.58 Å) [LiSe₄ tetrahedron, angles 105 to 113°]", "Pu": "6 Se (2 at 2.83 and 4 at 2.85 Å) [PuSe₆ octahedron, angles 84 to 96°]", "Se1": "3 Li (2 at 2.53 and 1 at 2.58 Å), 1 Pu at 2.83 Å and 3 K (2 at 3.36 and 1 at 3.37 Å)", "Se2": "1 Li at 2.52 Å, 2 Pu at 2.85 Å and 4 K (2 at 3.48 and 2 at 3.50 Å)"}, "shortest_distances_of_other_pairs_Å": {"Li–Li": 2.92, "Li–Pu": 3.51, "K–Li": 3.58, "K–K": 3.95}}, "notes_on_the_results": {"notes": ["Through its 4 Se, Li shares edges with 2 Li and 2 Pu, and corners with 2 Li (Li–Se–Li 113°) and 1 Pu. Through its 6 Se, Pu shares edges with 4 Li and 2 Pu, and corners with 2 Li. That count leaves out K.", "No energy above the hull was calculated in this method.", "Its gap is called direct or indirect in the zone of the magnetic cell, which is twice as large as the crystal's primitive cell and folds its bands. r²SCAN puts the filled 5f levels of plutonium too high and the empty ones too low, so the real gap may be much wider than r²SCAN's.", "The gap can differ in other magnetic orders that lie close in energy.", "The f electrons can settle in several states here, and a plain start needn't reach the lowest. So after a first relaxation and search of the magnetic orders, the DFT code searched for it, on coarse settings and with no symmetry imposed. The r²SCAN+rVV10 structure and order were then found again, starting from that search's orbitals. A lower state may still exist, as in a larger cell. Each search of the orbitals was also tried with a negligible U, of 10⁻⁶ eV, which can change where it ends. The crystal isn't compared with competing phases, since their orbitals weren't searched in that way. The ground state wasn't run with spin–orbit coupling."]}, "run_times": {"relaxation_and_ground_state": ["The learned potential PET-OMat, first guess at the structure, which DFT may not use (9 atoms): 8 s on 4 vCPUs (AMD EPYC).", "r²SCAN+rVV10 single point, 25 runs (spin-polarised): from 29 s (9 atoms, 72 k-points, light settings) to 5.5 min (9 atoms, 80 k-points) on 4 vCPUs (Intel Xeon), summing to 51 min.", "r²SCAN+rVV10 single point, 11 runs (spin-polarised): from 26 s (18 atoms, 32 k-points, light settings) to 12 min (18 atoms, 108 k-points) on 16 vCPUs, summing to 29 min.", "r²SCAN+rVV10 relaxation, 3 runs (spin-polarised): from 69 s (9 atoms, 80 k-points, 6 steps) to 4.3 min (18 atoms, 48 k-points, 2 steps) on 16 vCPUs, summing to 8.1 min.", "r²SCAN+rVV10 relaxation (9 atoms, 80 k-points, spin-polarised, 5 steps): 3.0 min on 4 vCPUs (Intel Xeon).", "r²SCAN+rVV10 search for the lowest filling of the orbitals, 6 runs (12 k-points, spin-polarised, light settings): from 2.3 min to 4.3 min (both of those: 18 atoms) on 4 vCPUs (Intel Xeon), summing to 18 min.", "r²SCAN+rVV10 single point with band energies (18 atoms, 108 k-points, bands at 90 k-points, spin-polarised): 2.0 min on 16 vCPUs (Intel Xeon).", "r²SCAN+rVV10 single point with band energies (18 atoms, 108 k-points, bands at 36 k-points, spin-polarised): 6.6 min on 4 vCPUs (Intel Xeon).", "Together these used 16 vCPU-hours."]}}